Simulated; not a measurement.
{"formula": "Sr4Zn3F14", "space_group": "P-62m", "property": "dielectric response", "method": {"name": "r²SCAN perturbation theory, at 0 K", "program": "dft", "known_error": "In our tests against measurements, in r²SCAN, electronic permittivities of main-group and closed-shell compounds were typically 4% too high (65 crystals), and static ones under 20 were 4% off (85, mostly measured at room temperature)."}, "notes": ["The indices and the reflectance, at normal incidence, hold well below the gap and above the vibrations, and the polarisability is by Clausius and Mossotti's relation. A single permittivity is a mean over directions, and the single index and the reflectance follow from the mean electronic permittivity. The principal indices are listed lowest first, and the birefringence is their spread.", "Tensors have x along a and y in the plane of a and b, and a Born tensor is that of the atom at its site's listed position, with a row for each direction of the field. An element's sites are numbered in the structure's order.", "The listed frequencies are harmonic, at Γ and transverse, with each degenerate set given once, and a negative one is imaginary. Stability away from Γ wasn't calculated.", "The static permittivity is for a cell that keeps its shape, so it leaves out any part from a piezoelectric strain.", "The remaining notes are on the crystal's structure and ground state.", "The gap of a halide in r²SCAN is typically 25 to 35% too narrow, by our tests."], "caution": "Some of these results are doubtful; see the notes after them.", "structure": {"cell": {"a": 6.763, "c": 7.115}, "sites": [["Sr", "2c", "1/3", "2/3", 0], ["Sr", "2e", 0, 0, 0.2382], ["Zn", "3g", 0.4582, 0, 0.5], ["F", "2d", "1/3", "2/3", 0.5], ["F", "3f", 0.7333, 0, 0], ["F", "3g", 0.7586, 0, 0.5], ["F", "6i", 0.3903, 0, 0.2325]], "relaxed_in": "r²SCAN", "starting_structure": "a measured one from the Crystallography Open Database"}, "values": {"static_permittivity": 11.3, "electronic_permittivity": 2.33, "ionic_permittivity": 8.96, "refractive_index": 1.53, "principal_refractive_indices": [1.523, 1.528, 1.528], "birefringence": 0.005, "reflectance_below_the_gap": 0.043, "electronic_polarisability_Å3_per_formula_unit": 20.7, "static_permittivity_tensor": [[11.9, 0, 0], [0, 11.9, 0], [0, 0, 10.1]], "electronic_permittivity_tensor": [[2.34, 0, 0], [0, 2.34, 0], [0, 0, 2.32]], "born_charges_e": [{"site": "Sr1", "mean": 2.47, "tensor": [[2.54, 0.03, 0], [-0.03, 2.54, 0], [0, 0, 2.32]]}, {"site": "Sr2", "mean": 2.43, "tensor": [[2.37, 0, 0], [0, 2.37, 0], [0, 0, 2.55]]}, {"site": "Zn", "mean": 2.21, "tensor": [[2.13, 0, 0], [0, 2.35, 0], [0, 0, 2.14]]}, {"site": "F1", "mean": -1.13, "tensor": [[-1.33, -0.01, 0], [0.01, -1.33, 0], [0, 0, -0.72]]}, {"site": "F2", "mean": -1.22, "tensor": [[-1.38, 0, 0], [0, -1.16, 0], [0, 0, -1.12]]}, {"site": "F3", "mean": -1.22, "tensor": [[-1.48, 0, 0], [0, -1.14, 0], [0, 0, -1.04]]}, {"site": "F4", "mean": -1.14, "tensor": [[-1.04, 0, -0.03], [0, -1.01, 0], [-0.01, 0, -1.37]]}], "infrared_active_frequencies_cm-1": [83, 98, 105, 109, 141, 158, 180, 182, 197, 221, 234, 250, 257, 288, 316, 319, 354, 418, 471, 491], "permittivity_that_each_adds": [1.56, 0.85, 2.43, 0.09, 0.65, 0.32, 0.58, 0.09, 0.91, 0.07, 0.09, 0.0, 0.59, 0.17, 0.0, 0.17, 0.14, 0.17, 0.08, 0.0], "other_optical_frequencies_cm-1": [-21, 94, 102, 106, 127, 142, 171, 187, 191, 193, 214, 237, 241, 279, 282, 326, 327, 402, 407, 437], "highest_polar_longitudinal_frequency_cm-1": 499}, "ground_state": {"method": "r²SCAN", "program": "dft", "energy_above_hull_meV_per_atom": 6, "magnetic_order": "none"}, "notes_on_the_results": {"notes": ["Of the 8.96 that the ions add to the mean permittivity, 2.43 comes from the vibration at 105 cm⁻¹ (kinetic energy 47% Zn, 38% F and 15% Sr), 1.56 from that at 83 cm⁻¹ (67% F and 30% Sr) and 0.91 from that at 197 cm⁻¹ (82% F and 11% Sr).", "The lowest optical vibration's kinetic energy is 86% F and 14% Sr, and the highest one's 99% F.", "The lowest frequency is too near zero to tell whether the crystal would distort, since for such a vibration a real one under 28 cm⁻¹ can't be told from an imaginary one.", "By site, the lowest vibration's kinetic energy is 60% F1, 26% F4 and 14% Sr1.", "The remaining notes are on the crystal's structure and ground state.", "The crystal's relaxation began in space group Cm with 21 atoms in the primitive cell, and ended within 0.03 Å of the higher symmetry of space group P-62m."]}, "run_times": {"this_property": ["r²SCAN DFPT Γ-point phonons, permittivity and Born charges with their ground state (21 atoms, 36 k-points, 36-point k-mesh for the density and further k-points of its own for the field's response): 69 s on 16 vCPUs (AMD EPYC)."]}}